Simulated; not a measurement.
{"formula": "HoCoGe", "space_group": "Pnma", "property": "altermagnetism and spin splitting", "method": {"name": "r²SCAN", "program": "Our DFT code and BoltzTraP2 26.3.1", "known_error": "Its classing of a given order agreed with a second analysis for all 137 antiferromagnets in our tests, and r²SCAN overstated the largest splitting by 40% in the one metal that we set against photoemission (Yang et al., arXiv:2405.12575)."}, "notes": ["Those differ slightly, which adds to the error of any difference between the runs, and can by itself fail a check.", "A mean splitting is over a k-mesh with points where symmetry allows no splitting, which in our tests made it typically 5% too low, and can hide most of a small one.", "The class leaves out the moments of the 4f electrons that are held in the core, and so holds only while those have no order of their own.", "The remaining notes are on the crystal's structure and ground state.", "A real form can lie above another if it is made at high pressure or temperature. DFT can also misrank two forms, as r²SCAN puts rutile above anatase, and hcp Co above bcc.", "Ho is calculated as trivalent, with its 4f electrons held in the core, so their moment and levels are left out. Its PAW file is pslibrary's, regenerated with an added f projector that was set by agreement with VASP.", "r²SCAN puts the magnetic metals Cr, Fe and Co too low in energy beside many of their compounds, so one that has been made can seem unstable, most of all where that element is among its competing phases.", "A non-collinear magnetic order, of which none was calculated, may be lower.", "r²SCAN can give a metal moments that are too large, or that the real one lacks, and can choose the wrong order."], "caution": "Some of these results are doubtful; see the notes after them.", "values": {"is_altermagnet_without_4f_moments": true, "largest_spin_moment_within_a_sphere_without_4f_moments_μB": 1.28, "wave_type": "d", "mean_splitting_in_the_top_1_eV_of_filled_states_eV": 0.033, "mean_splitting_in_the_bottom_1_eV_of_empty_states_eV": 0.053, "largest_splitting_in_those_filled_states_eV": 0.266, "largest_spin_polarisation_of_a_current_percent": 20, "is_clearly_below_other_sorts_of_order": false, "best_other_order_less_best_altermagnet_meV_per_magnetic_atom": 0.8}, "structure": {"cell": {"a": 6.918, "b": 4.258, "c": 7.064}, "sites": [["Ho", "4c", 0.0178, 0.25, 0.2016], ["Co", "4c", 0.3416, 0.25, 0.9315], ["Ge", "4c", 0.2028, 0.25, 0.6021]], "relaxed_in": "r²SCAN", "starting_structure": "a calculated one from the Materials Project"}, "ground_state": {"method": "r²SCAN", "program": "our DFT code", "energy_above_hull_meV_per_atom": 10, "magnetic_order_without_4f_moments": "antiferromagnetic"}, "notes_on_the_results": {"notes": ["In the calculated order, spins are parallel out to 4.26 Å, and opposed in all of the Co–Co pairs at 4.31 Å and in none at 5.27 Å. The real crystal's pattern can be another.", "It is an altermagnet, of d-wave type. No translation or inversion takes one spin's atoms to the other's, but a twofold screw rotation does. So the two spins' bands are split, with a sign that changes across two surfaces through Γ. Of the orders that were searched, the best that isn't an altermagnet lies within 4 meV per Co of it, which is too close to rank. That compares the best order of each sort on the structure and k-points of the search's rougher runs, and so leaves out what each gains by relaxing. An order that alternates from cell to cell is no altermagnet. For each of the 7 distinct ways to double the cell, the one that is most like this order was also run, with no atom moved from this order's own relaxed structure. The lowest of those, which alternates across the (011) planes, lies 7.7 meV per Co higher. The energy that is given for the best other order counts the lowest of the doubled cells too.", "The splittings leave out spin–orbit coupling, and are between each band and the same band of the other spin at its k-point. The largest splitting found in the top 1 eV of the filled states is 0.27 eV, between −0.77 and −0.50 eV from the Fermi level, at a point near k = (0.29, 0.3, 0.14). Bands are paired in order of energy, which understates a splitting where they cross. By BoltzTraP2, at 300 K and with one relaxation time for both spins, a current is polarised by up to 20%, one way roughly along [1 0 1] and the other way roughly along [1 0 −1]. Here k is in the reciprocal axes of the conventional cell.", "The remaining notes are on the crystal's structure and ground state.", "The crystal lies 10 meV per atom above another structure of this formula, one built by analogy with a form of CeCoGe, in space group P4/nmm."]}, "run_times": {"this_property": ["BoltzTraP2, band interpolation and Boltzmann transport for one spin (12 atoms, 7 bands, 275 irreducible k-points): 2 s on 16 vCPUs (Intel Xeon).", "Our DFT code, r²SCAN single point, 7 runs (spin-polarised): from 23 s to 49 s (both of those: 24 atoms, 96 k-points) on 16 vCPUs (AMD EPYC), summing to 4.6 min.", "Our DFT code, r²SCAN single point (24 atoms, 96 k-points, spin-polarised): 3.1 min on 16 vCPUs (AMD EPYC).", "Together these used 2.1 vCPU-hours."]}}